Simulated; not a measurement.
{"formula": "MnPt6Sb", "space_group": "P4/mmm", "property": "magnetic moments under pressure", "method": {"name": "r²SCAN, from cells of slightly less and more volume with the shape and atoms relaxed, at 0 K", "program": "dft", "known_error": "In our tests of r²SCAN on three strongly magnetic metals, the net moment's fall with pressure was within 12% of the measured one in two of them, but three times too small in YFe₂, and in 29 crystals whose d ln m/d ln V was 1 or more, another meta-GGA found no magnetic order in half, and typically differed by a factor of two in the rest."}, "notes": ["The values leave out spin–orbit coupling.", "The remaining notes are on the crystal's structure and ground state.", "r²SCAN can give a metal moments that are too large, or that the real one lacks, and can choose the wrong order."], "structure": {"cell": {"a": 3.97, "c": 8.013}, "sites": [["Mn", "1a", 0, 0, 0], ["Pt", "1c", 0.5, 0.5, 0], ["Pt", "1d", 0.5, 0.5, 0.5], ["Pt", "4i", 0, 0.5, 0.2407], ["Sb", "1b", 0, 0, 0.5]], "relaxed_in": "r²SCAN", "starting_structure": "a calculated one from the Alexandria database"}, "values": {"log_moment_slope_with_log_volume": 0.39, "hydrostatic_bulk_modulus_GPa": 218}, "ground_state": {"method": "r²SCAN", "program": "dft", "energy_above_hull_meV_per_atom": 35, "magnetic_order": "antiferromagnetic"}, "notes_on_the_results": {"notes": ["With 2% less and more volume (steps of 0.02 in ln V), and the shape and atoms relaxed, in the same magnetic order, the pressure changes by +4.59 and −4.12 GPa, which is a bulk modulus of 218 GPa. Each 1% of volume changes a by 0.31% and c by 0.38%.", "The integral of the spin density's size, which is 0.68 μB per atom, changes by −0.78% when squeezed and by +0.79% when stretched, so d ln m/d ln V is 0.39."]}, "run_times": {"this_property": ["r²SCAN relaxation in a fixed cell, 7 runs (16 atoms, 324 k-points, spin-polarised): from 25 s (1 step) to 45 s (3 steps) on 16 vCPUs (AMD EPYC), summing to 3.9 min."]}}